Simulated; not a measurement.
{"formula": "Cd(NH3)2Br2", "space_group": "C2/m", "property": "orbital make-up of the electronic states", "method": {"name": "r²SCAN+rVV10, with Löwdin's projections of the states", "program": "our DFT code", "known_error": "In our tests on 61 crystals, our DFT code and VASP agreed within 0.05 eV on a centre and 1 point on a share nine times in ten, but another choice of orbitals often changes a share by 10 to 60% of itself, and typically moves a centre by 0.1 eV, or by 0.3 for an early metal's d and 0.7 for a metal's p."}, "notes": ["Our DFT code projects the states on free atoms' orbitals, made orthogonal by Löwdin's method, and our own script averages over energy, so counts and shares are approximate.", "A shell's centre is the mean energy of the middle 80% of its filled states, over all its element's atoms, and its marks are the means around their 10% and 90% points. Its count includes its share of the bonds, so a formally empty shell has one too.", "What a shell has below the lowest energy that is counted, as in the 2s bands of N, O and F, is left out, so its count can be short.", "In our tests against measurement (in arXiv:1505.05245 and arXiv:2007.11150), r²SCAN put the d states of Zn and Cd 1.6 to 3.2 eV too high.", "Energies are from the valence-band top, and states are counted down to −12 eV, or −17 for Cd 4d. A shell may have gaps between its marks, so its centre is a mean and needn't be a level. Weight in a distant band can pull a mark far out, and the centre too.", "The shares of the highest filled and the lowest empty state are means over any states that are degenerate with them. Those within 0.3 eV can differ, since a flatter band nearby can outweigh that state.", "These states are calculated without spin–orbit coupling, which would split Br 4p.", "The remaining notes are on the crystal's structure and ground state.", "The gap in r²SCAN+rVV10 is typically 20 to 30% too narrow, by our tests."], "caution": "Some of these results are doubtful; see the notes after them.", "values": {"filled_shells": {"Cd 4d": {"electrons_per_atom": 10.0, "centre_eV": -6.61, "lower_mark_eV": -7.0, "upper_mark_eV": -5.6}, "N 2p": {"electrons_per_atom": 4.4, "centre_eV": -5.18, "lower_mark_eV": -7.0, "upper_mark_eV": -1.5}, "H 1s": {"electrons_per_atom": 0.4, "centre_eV": -6.35, "lower_mark_eV": -7.0, "upper_mark_eV": -5.1}, "Br 4p": {"electrons_per_atom": 5.7, "centre_eV": -0.92, "lower_mark_eV": -2.5, "upper_mark_eV": -0.2}}, "shares_within_0.3_eV_of_the_valence_band_top_percent": {"Br 4p": 76, "N 2p": 17, "Cd 4d": 5, "the rest": 2}, "shares_within_0.3_eV_of_the_conduction_band_bottom_percent": {"H 1s": 21, "Br 4p": 5, "N 2p": 3, "the rest": 71}, "shares_of_the_highest_filled_state_percent": {"Br 4p": 51, "N 2p": 38, "Cd 4d": 8, "the rest": 2}, "shares_of_the_lowest_empty_state_percent": {"H 1s": 22, "Br 4p": 3, "N 2p": 2, "the rest": 73}}, "structure": {"cell": {"a": 8.46, "b": 8.387, "c": 4.115, "beta": 90.21}, "sites": [["Cd", "2a", 0, 0, 0], ["N", "4i", 0.2668, 0, 0.0085], ["H", "4i", 0.3157, 0, 0.7832], ["H", "8j", 0.1894, 0.4026, 0.8729], ["Br", "4h", 0, 0.2359, 0.5]], "relaxed_in": "r²SCAN+rVV10", "starting_structure": "a guess, made by putting other elements into another crystal's structure, and relaxing or resizing it with learned potentials"}, "ground_state": {"method": "r²SCAN+rVV10", "program": "our DFT code", "energy_above_hull_meV_per_atom": 0, "magnetic_order": "none"}, "notes_on_the_results": {"notes": ["The rest of the states lies in shells that aren't named, such as most elements' outer s, or in no orbital, as between the atoms. At the conduction-band bottom it is so large that the named shells are a poor description. Most metals' empty p shells aren't projected on, so their neighbours' counts and shares take in part of that weight."]}, "run_times": {"this_property": ["Our DFT code, r²SCAN+rVV10 single point with density of states (11 atoms, 150 k-points, 1,400-point k-mesh for the density of states): 19 s on 16 vCPUs (Intel Xeon)."]}}